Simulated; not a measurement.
{"series": "A metal's adatom takes a ligand from the terrace and desorbs (the metal and its face: Ru on RuAl(110); the atoms of that element that it already has: 1; its other ligands, which are O atoms: 0; the atoms of that element on the cell's terrace: 1)", "what_changes": "the element that it takes", "about": "These values are gathered from the members' own records, and the series may have further members that aren't given here. A pair of members is compared in the methods that have both. The methods disagree on it if two put it in opposite orders, each by more than any stated margin, and it's otherwise too close to tell if one is within that margin. Signs are counted likewise. A percentage is null where the mean size is within the margin. Agreement between methods doesn't show that they're right.", "quantities": [{"quantity": "the barrier to the ligand's uptake, from the lowest earlier minimum, in eV", "methods_and_checks": ["Plane-wave PAW DFT on slabs in the DFT code, with no zero-point terms. A learned potential proposed the structures, r²SCAN+rVV10 converged them, and any other method is a single point on those. This sort of step hasn't been checked against measurements. In a related check of 14 measured bonds of H, O, Cl and I atoms to metals, r²SCAN+rVV10 overbound by a mean 12% (28% in the four with a halogen), where RPBE erred by 5%. RPBE has no dispersion term, so can put a state that dispersion binds, as it does a large adsorbed molecule, far too high. The methods' agreement is therefore also counted without it. Each member's path starts from just one arrangement. So a difference of several tenths of an eV, or as much as a barrier itself, may only reflect the side from which the ligand comes, or a missed path."], "members": [{"member": "F", "note": "Its own record lists a doubt. Its path ends 0.92 eV above the lowest adsorbed product found.", "r²SCAN+rVV10": 1.05, "rev-vdW-DF2": 0.96, "RPBE": 0.74}, {"member": "Cl", "note": "Its own record lists a doubt. The barrier counts from before a move of 2.0 Å to the path's start, whose own saddle wasn't located. ", "r²SCAN+rVV10": 0.78, "rev-vdW-DF2": 0.8, "RPBE": 0.87}, {"member": "Br", "note": "Its own record lists a doubt. The barrier counts from before a move of 2.0 Å to the path's start, whose own saddle wasn't located. ", "r²SCAN+rVV10": 0.57, "rev-vdW-DF2": 0.6, "RPBE": 0.66}], "agreement": {"margin": 0.03, "all methods but RPBE": {"on_each_member's_sign": {"agree": 3, "disagree": 0}, "on_each_pair's_order": {"agree": 3, "disagree": 0}}, "all methods": {"on_each_member's_sign": {"agree": 3, "disagree": 0}, "on_each_pair's_order": {"agree": 2, "disagree": 1}}, "rev-vdW-DF2 against r²SCAN+rVV10": {"on_each_member's_sign": {"agree": 3, "disagree": 0}, "on_each_pair's_order": {"agree": 3, "disagree": 0}, "mean_difference": -0.0133, "mean_absolute_difference_as_percent_of_the_mean_size": 5.8, "mean_absolute_difference_in_changes_between_members_as_percent_of_their_mean_size": 25.0}, "RPBE against r²SCAN+rVV10": {"on_each_member's_sign": {"agree": 3, "disagree": 0}, "on_each_pair's_order": {"agree": 2, "disagree": 1}, "mean_difference": -0.0433, "mean_absolute_difference_as_percent_of_the_mean_size": 20.4, "mean_absolute_difference_in_changes_between_members_as_percent_of_their_mean_size": 83.3}}}, {"quantity": "the reaction energy of the ligand's uptake, to the lowest adsorbed product found, in eV", "methods_and_checks": ["Plane-wave PAW DFT on slabs in the DFT code, with no zero-point terms. A learned potential proposed the structures, r²SCAN+rVV10 converged them, and any other method is a single point on those. This sort of step hasn't been checked against measurements. In a related check of 14 measured bonds of H, O, Cl and I atoms to metals, r²SCAN+rVV10 overbound by a mean 12% (28% in the four with a halogen), where RPBE erred by 5%. RPBE has no dispersion term, so can put a state that dispersion binds, as it does a large adsorbed molecule, far too high. The methods' agreement is therefore also counted without it."], "members": [{"member": "F", "note": "Its own record lists a doubt.", "r²SCAN+rVV10": 0.1, "rev-vdW-DF2": 0.01, "RPBE": 0.14}, {"member": "Cl", "note": "Its own record lists a doubt.", "r²SCAN+rVV10": 0.32, "rev-vdW-DF2": 0.3, "RPBE": 0.39}, {"member": "Br", "note": "Its own record lists a doubt.", "r²SCAN+rVV10": 0.22, "rev-vdW-DF2": 0.22, "RPBE": 0.3}], "agreement": {"margin": 0.03, "all methods but RPBE": {"on_each_member's_sign": {"agree": 2, "disagree": 0, "too_close_to_tell": 1}, "on_each_pair's_order": {"agree": 3, "disagree": 0}}, "all methods": {"on_each_member's_sign": {"agree": 2, "disagree": 0, "too_close_to_tell": 1}, "on_each_pair's_order": {"agree": 3, "disagree": 0}}, "rev-vdW-DF2 against r²SCAN+rVV10": {"on_each_member's_sign": {"agree": 2, "disagree": 0, "too_close_to_tell": 1}, "on_each_pair's_order": {"agree": 3, "disagree": 0}, "mean_difference": -0.0367, "mean_absolute_difference_as_percent_of_the_mean_size": 17.2, "mean_absolute_difference_in_changes_between_members_as_percent_of_their_mean_size": 40.9}, "RPBE against r²SCAN+rVV10": {"on_each_member's_sign": {"agree": 3, "disagree": 0}, "on_each_pair's_order": {"agree": 3, "disagree": 0}, "mean_difference": 0.0633, "mean_absolute_difference_as_percent_of_the_mean_size": 29.7, "mean_absolute_difference_in_changes_between_members_as_percent_of_their_mean_size": 18.2}}}, {"quantity": "the desorption energy of the lowest adsorbed product found, in eV", "methods_and_checks": ["Plane-wave PAW DFT on slabs in the DFT code, with no zero-point terms. A learned potential proposed the structures, r²SCAN+rVV10 converged them, and any other method is a single point on those. This sort of step hasn't been checked against measurements. In a related check of 14 measured bonds of H, O, Cl and I atoms to metals, r²SCAN+rVV10 overbound by a mean 12% (28% in the four with a halogen), where RPBE erred by 5%. RPBE has no dispersion term, so can put a state that dispersion binds, as it does a large adsorbed molecule, far too high. The methods' agreement is therefore also counted without it."], "members": [{"member": "F", "note": "Its own record lists a doubt.", "r²SCAN+rVV10": 4.44, "rev-vdW-DF2": 4.78, "RPBE": 3.4}, {"member": "Cl", "note": "Its own record lists a doubt.", "r²SCAN+rVV10": 4.5, "rev-vdW-DF2": 4.85, "RPBE": 3.29}, {"member": "Br", "note": "Its own record lists a doubt.", "r²SCAN+rVV10": 4.82, "rev-vdW-DF2": 5.13, "RPBE": 3.55}], "agreement": {"margin": 0.03, "all methods but RPBE": {"on_each_member's_sign": {"agree": 3, "disagree": 0}, "on_each_pair's_order": {"agree": 3, "disagree": 0}}, "all methods": {"on_each_member's_sign": {"agree": 3, "disagree": 0}, "on_each_pair's_order": {"agree": 2, "disagree": 1}}, "rev-vdW-DF2 against r²SCAN+rVV10": {"on_each_member's_sign": {"agree": 3, "disagree": 0}, "on_each_pair's_order": {"agree": 3, "disagree": 0}, "mean_difference": 0.333, "mean_absolute_difference_as_percent_of_the_mean_size": 7.3, "mean_absolute_difference_in_changes_between_members_as_percent_of_their_mean_size": 10.5}, "RPBE against r²SCAN+rVV10": {"on_each_member's_sign": {"agree": 3, "disagree": 0}, "on_each_pair's_order": {"agree": 2, "disagree": 1}, "mean_difference": -1.17, "mean_absolute_difference_as_percent_of_the_mean_size": 25.6, "mean_absolute_difference_in_changes_between_members_as_percent_of_their_mean_size": 60.5}}}, {"quantity": "the reaction energy, to the product in the gas, in eV", "methods_and_checks": ["Plane-wave PAW DFT on slabs in the DFT code, with no zero-point terms. A learned potential proposed the structures, r²SCAN+rVV10 converged them, and any other method is a single point on those. This sort of step hasn't been checked against measurements. In a related check of 14 measured bonds of H, O, Cl and I atoms to metals, r²SCAN+rVV10 overbound by a mean 12% (28% in the four with a halogen), where RPBE erred by 5%. RPBE has no dispersion term, so can put a state that dispersion binds, as it does a large adsorbed molecule, far too high. The methods' agreement is therefore also counted without it."], "members": [{"member": "F", "note": "Its own record lists a doubt.", "r²SCAN+rVV10": 4.54, "rev-vdW-DF2": 4.8, "RPBE": 3.55}, {"member": "Cl", "note": "Its own record lists a doubt.", "r²SCAN+rVV10": 4.82, "rev-vdW-DF2": 5.15, "RPBE": 3.68}, {"member": "Br", "note": "Its own record lists a doubt.", "r²SCAN+rVV10": 5.04, "rev-vdW-DF2": 5.36, "RPBE": 3.85}], "agreement": {"margin": 0.03, "all methods but RPBE": {"on_each_member's_sign": {"agree": 3, "disagree": 0}, "on_each_pair's_order": {"agree": 3, "disagree": 0}}, "all methods": {"on_each_member's_sign": {"agree": 3, "disagree": 0}, "on_each_pair's_order": {"agree": 3, "disagree": 0}}, "rev-vdW-DF2 against r²SCAN+rVV10": {"on_each_member's_sign": {"agree": 3, "disagree": 0}, "on_each_pair's_order": {"agree": 3, "disagree": 0}, "mean_difference": 0.303, "mean_absolute_difference_as_percent_of_the_mean_size": 6.3, "mean_absolute_difference_in_changes_between_members_as_percent_of_their_mean_size": 14.0}, "RPBE against r²SCAN+rVV10": {"on_each_member's_sign": {"agree": 3, "disagree": 0}, "on_each_pair's_order": {"agree": 3, "disagree": 0}, "mean_difference": -1.11, "mean_absolute_difference_as_percent_of_the_mean_size": 23.1, "mean_absolute_difference_in_changes_between_members_as_percent_of_their_mean_size": 40.0}}}]}